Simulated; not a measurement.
{"formula": "V2Ru5Ge", "space_group": "Pbam", "property": "relaxed structure and formation energy", "method": {"name": "r²SCAN", "program": "dft", "known_error": "On alloys and other crystals with few anions or none in our tests, it missed measured formation enthalpies by 0.05 eV per atom and volumes by 1.5% on average. Its competing phases and elements may have used any of our builds. Put on one zero, their energies agreed within 0.13 meV per atom in nine of ten, but about one magnetic run in fifty ended in another state."}, "notes": ["A learned potential took the relaxation's first steps, and DFT finished it. No distortion of lower symmetry was looked for, except any that an order of spins or orbitals brings, so the crystal may be unstable against one.", "The hull is built from a list of measured and predicted phases of these elements, in the same method. Most of those were relaxed by a learned potential and then loosely by DFT, which in a few left the potential's cell as it was.", "In our tests the cohesive energies of 22 transition metals missed by 0.4 eV per atom on average, and a compound carries its elements' errors in proportion.", "The states at the Fermi level are averaged over about 0.1 eV.", "A label such as Ru1 counts that element's sites, in the structure's order.", "The formation energy is relative to bcc V, hcp Ru and diamond Ge.", "Our list of phases has no other structure of this formula, so none was compared."], "structure": {"cell": {"a": 5.247, "b": 10.105, "c": 4.055}, "sites": [["V", "4g", 0.1487, 0.1401, 0], ["Ru", "2b", 0, 0, 0.5], ["Ru", "4g", 0.1789, 0.3879, 0], ["Ru", "4h", 0.1184, 0.738, 0.5], ["Ge", "2d", 0, 0.5, 0.5]], "relaxed_in": "r²SCAN", "before_relaxation": {"source": "a calculated one from the Alexandria database", "space_group": "Pbam", "cell": {"a": 5.308, "b": 10.223, "c": 4.069}, "sites": [["V", "4g", 0.1487, 0.1416, 0], ["Ru", "2b", 0, 0, 0.5], ["Ru", "4g", 0.1811, 0.3885, 0], ["Ru", "4h", 0.1108, 0.7404, 0.5], ["Ge", "2d", 0, 0.5, 0.5]]}}, "values": {"formation_energy_eV_per_atom": -0.295, "energy_above_hull_meV_per_atom": 12, "cohesive_energy_eV_per_atom": 5.88, "band_gap_eV": 0.0, "states_at_fermi_level_per_eV_per_atom": 0.52, "unenhanced_sommerfeld_coefficient_mJ_per_K2_per_mol_of_atoms": 1.23, "density_g_per_cm3": 10.5, "volume_Å3_per_atom": 13.44, "magnetic_order": "none", "dimensions_of_bonding": 3, "is_polar": false, "nearest_neighbours_Å": {"Ru–Ge": 2.48, "V–Ru": 2.48}, "neighbours": {"V": "10 Ru at 2.48 to 2.80 Å, 2 Ge at 3.08 Å and 1 V at 3.23 Å", "Ru1": "4 V at 2.59 Å, 2 Ge at 2.62 Å and 8 Ru (2 at 2.72, 4 at 2.87 and 2 at 3.13 Å)", "Ru2": "4 V at 2.48 to 2.80 Å, 2 Ge at 2.50 Å and 7 Ru at 2.75 to 2.94 Å", "Ru3": "1 Ge at 2.48 Å, 4 V (2 at 2.57 and 2 at 2.76 Å) and 8 Ru at 2.63 to 3.13 Å", "Ge": "8 Ru (2 at 2.48, 4 at 2.50 and 2 at 2.62 Å) [cube]"}, "lowest_mixture_of_other_formulas": [{"formula": "Ru2VGe", "space_group": "Fm-3m", "share_of_atoms": 0.5, "formation_energy_eV_per_atom": -0.42, "structure_is_from": "the Materials Project"}, {"formula": "V3Ru5", "space_group": "Pbam", "share_of_atoms": 0.333, "formation_energy_eV_per_atom": -0.29, "structure_is_by_analogy": true}, {"formula": "Ru", "share_of_atoms": 0.167}], "energy_above_that_mixture_meV_per_atom": 12}, "notes_on_the_results": {"notes": ["The relaxed crystal is itself among the listed phases, one from Alexandria.", "No lower state came from starting with parallel spins."]}, "run_times": {"relaxation_and_ground_state": ["The learned potential PET-OMat, first guess at the structure, which DFT may not use (16 atoms): 9 s on 4 vCPUs (AMD EPYC).", "r²SCAN single point, 2 runs (16 atoms): 17 s (168 k-points, light settings) and 23 s (48 k-points, spin-polarised) on 4 vCPUs.", "r²SCAN single point, 3 runs (16 atoms): from 9 s (400 k-points) to 13 s (168 k-points, spin-polarised, light settings) on 16 vCPUs (AMD EPYC), summing to 35 s.", "r²SCAN relaxation (16 atoms, 180 k-points, 7 steps): 15 s on 16 vCPUs (AMD EPYC).", "r²SCAN single point with band energies (16 atoms, 210 k-points, bands at 197 k-points): 21 s on 16 vCPUs (AMD EPYC).", "Together these used 22 vCPU-minutes."]}}